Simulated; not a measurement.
{"formula": "Rb3FeO3", "space_group": "C2/m", "property": "infrared spectrum", "method": {"name": "r²SCAN+U (U = 2.5 eV on Fe), from the harmonic vibrations at Γ and the Born charges, with those charges from Berry phases, and with the electronic permittivity in HSE06", "program": "dft", "known_error": "In our tests of r²SCAN on 200 measured infrared and Raman lines of 41 crystals, half of the frequencies were within 1.6% and nine in ten within 7%, soft ones worst, but no intensity was compared with a measurement; none of those tests was on a magnet."}, "notes": ["In our tests HSE06's electronic permittivity was 5% below the measured one in MnO, and 7 to 25% below PBEsol+U's in four oxides.", "By symmetry, the optical modes are 11Ag + 10Bg, seen in Raman spectra alone; and 7Au + 11Bu, seen in infrared spectra alone.", "Only a few kinds of bond are examined in naming a mode's motion, so it may also stretch others.", "The lines are at their harmonic, transverse frequencies. Stability away from Γ wasn't calculated. Intensities are areas, averaged over directions and for a mole of the formula as it's written. A relative one has the largest as 100, and is null where symmetry forbids the line. Brackets give the direction of the field that is absorbed. Only the main shares of the kinetic energy are given.", "The remaining notes are on the crystal's structure and ground state.", "In our tests on oxides, the gap in r²SCAN with a U missed measured ones by 0.5 eV on average, and was about as often too wide as too narrow.", "r²SCAN+U can choose the wrong magnetic order, or give one to a crystal that really has none."], "values": {"infrared_active_lines": 18, "strongest_line_cm-1": 575, "its_intensity_km_per_mol": 662, "total_intensity_km_per_mol": 2671, "highest_polar_longitudinal_frequency_cm-1": 645, "lines": [{"frequency_cm-1": 43, "symmetry": "Bg", "relative_intensity": null, "raman_active": true, "kinetic_energy": "Rb 99%"}, {"frequency_cm-1": 50, "symmetry": "Bu (⊥ b)", "relative_intensity": 0, "raman_active": false, "kinetic_energy": "Rb 97%"}, {"frequency_cm-1": 56, "symmetry": "Bg", "relative_intensity": null, "raman_active": true, "kinetic_energy": "Rb 82%, O 17%"}, {"frequency_cm-1": 71, "symmetry": "Bg", "relative_intensity": null, "raman_active": true, "kinetic_energy": "Rb 78%, O 20%"}, {"frequency_cm-1": 72, "symmetry": "Ag", "relative_intensity": null, "raman_active": true, "kinetic_energy": "Rb 99%"}, {"frequency_cm-1": 72, "symmetry": "Bu (⊥ b)", "relative_intensity": 1, "raman_active": false, "kinetic_energy": "Rb 95%"}, {"frequency_cm-1": 76, "symmetry": "Au (∥ b)", "relative_intensity": 9, "raman_active": false, "kinetic_energy": "Rb 65%, O 18%, Fe 17%"}, {"frequency_cm-1": 84, "symmetry": "Au (∥ b)", "relative_intensity": 3, "raman_active": false, "kinetic_energy": "Rb 77%, O 18%"}, {"frequency_cm-1": 85, "symmetry": "Ag", "relative_intensity": null, "raman_active": true, "kinetic_energy": "Rb 98%"}, {"frequency_cm-1": 90, "symmetry": "Ag", "relative_intensity": null, "raman_active": true, "kinetic_energy": "Rb 68%, Fe 19%"}, {"frequency_cm-1": 91, "symmetry": "Bg", "relative_intensity": null, "raman_active": true, "kinetic_energy": "Rb 81%, O 18%"}, {"frequency_cm-1": 94, "symmetry": "Bu (⊥ b)", "relative_intensity": 3, "raman_active": false, "kinetic_energy": "Rb 84%"}, {"frequency_cm-1": 108, "symmetry": "Bg", "relative_intensity": null, "raman_active": true, "kinetic_energy": "Rb 81%"}, {"frequency_cm-1": 110, "symmetry": "Au (∥ b)", "relative_intensity": 6, "raman_active": false, "kinetic_energy": "Rb 75%, O 21%"}, {"frequency_cm-1": 115, "symmetry": "Bu (⊥ b)", "relative_intensity": 4, "raman_active": false, "kinetic_energy": "Rb 77%, Fe 15%"}, {"frequency_cm-1": 126, "symmetry": "Bg", "relative_intensity": null, "raman_active": true, "kinetic_energy": "Rb 56%, O 43%"}, {"frequency_cm-1": 127, "symmetry": "Bu (⊥ b)", "relative_intensity": 19, "raman_active": false, "kinetic_energy": "Rb 57%, Fe 22%, O 21%"}, {"frequency_cm-1": 130, "symmetry": "Ag", "relative_intensity": null, "raman_active": true, "kinetic_energy": "Rb 38%, O 35%, Fe 27%", "motion": "turns Fe₂O₆ groups"}, {"frequency_cm-1": 148, "symmetry": "Bu (⊥ b)", "relative_intensity": 20, "raman_active": false, "kinetic_energy": "Rb 46%, Fe 31%, O 23%"}, {"frequency_cm-1": 153, "symmetry": "Ag", "relative_intensity": null, "raman_active": true, "kinetic_energy": "Rb 91%"}, {"frequency_cm-1": 153, "symmetry": "Bg", "relative_intensity": null, "raman_active": true, "kinetic_energy": "O 43%, Fe 36%, Rb 22%", "motion": "turns Fe₂O₆ groups"}, {"frequency_cm-1": 189, "symmetry": "Au (∥ b)", "relative_intensity": 12, "raman_active": false, "kinetic_energy": "O 85%", "motion": "bends Fe₂O₆ groups"}, {"frequency_cm-1": 202, "symmetry": "Au (∥ b)", "relative_intensity": 0, "raman_active": false, "kinetic_energy": "O 96%", "motion": "bends Fe₂O₆ groups"}, {"frequency_cm-1": 222, "symmetry": "Bg", "relative_intensity": null, "raman_active": true, "kinetic_energy": "O 80%, Fe 19%", "motion": "bends Fe₂O₆ groups"}, {"frequency_cm-1": 230, "symmetry": "Bg", "relative_intensity": null, "raman_active": true, "kinetic_energy": "O 95%", "motion": "bends Fe₂O₆ groups"}, {"frequency_cm-1": 235, "symmetry": "Ag", "relative_intensity": null, "raman_active": true, "kinetic_energy": "O 51%, Fe 45%", "motion": "bends Fe₂O₆ groups"}, {"frequency_cm-1": 242, "symmetry": "Bu (⊥ b)", "relative_intensity": 18, "raman_active": false, "kinetic_energy": "O 81%, Fe 19%", "motion": "bends Fe₂O₆ groups"}, {"frequency_cm-1": 262, "symmetry": "Ag", "relative_intensity": null, "raman_active": true, "kinetic_energy": "O 54%, Fe 45%", "motion": "bends Fe₂O₆ groups"}, {"frequency_cm-1": 269, "symmetry": "Bu (⊥ b)", "relative_intensity": 27, "raman_active": false, "kinetic_energy": "O 89%", "motion": "bends Fe₂O₆ groups"}, {"frequency_cm-1": 303, "symmetry": "Au (∥ b)", "relative_intensity": 9, "raman_active": false, "kinetic_energy": "O 76%, Fe 23%", "motion": "bends Fe₂O₆ groups"}, {"frequency_cm-1": 327, "symmetry": "Ag", "relative_intensity": null, "raman_active": true, "kinetic_energy": "O 75%, Fe 25%", "motion": "bends Fe₂O₆ groups"}, {"frequency_cm-1": 398, "symmetry": "Ag", "relative_intensity": null, "raman_active": true, "kinetic_energy": "O 90%", "motion": "stretches Fe–O antisymmetrically"}, {"frequency_cm-1": 467, "symmetry": "Bu (⊥ b)", "relative_intensity": 67, "raman_active": false, "kinetic_energy": "O 72%, Fe 28%", "motion": "stretches Fe–O"}, {"frequency_cm-1": 486, "symmetry": "Bu (⊥ b)", "relative_intensity": 74, "raman_active": false, "kinetic_energy": "O 74%, Fe 26%", "motion": "stretches Fe–O"}, {"frequency_cm-1": 548, "symmetry": "Ag", "relative_intensity": null, "raman_active": true, "kinetic_energy": "O 85%", "motion": "stretches Fe–O symmetrically"}, {"frequency_cm-1": 566, "symmetry": "Bg", "relative_intensity": null, "raman_active": true, "kinetic_energy": "O 72%, Fe 28%", "motion": "stretches Fe–O antisymmetrically"}, {"frequency_cm-1": 575, "symmetry": "Au (∥ b)", "relative_intensity": 100, "raman_active": false, "kinetic_energy": "O 73%, Fe 27%", "motion": "stretches Fe–O antisymmetrically"}, {"frequency_cm-1": 594, "symmetry": "Bu (⊥ b)", "relative_intensity": 29, "raman_active": false, "kinetic_energy": "O 97%", "motion": "stretches Fe–O symmetrically"}, {"frequency_cm-1": 633, "symmetry": "Ag", "relative_intensity": null, "raman_active": true, "kinetic_energy": "O 91%", "motion": "stretches Fe–O symmetrically"}]}, "structure": {"cell": {"a": 7.442, "b": 11.499, "c": 6.794, "beta": 103.62}, "sites": [["Rb", "4g", 0, 0.1899, 0], ["Rb", "4h", 0, 0.2632, 0.5], ["Rb", "4i", 0.3725, 0, 0.1524], ["Fe", "4i", 0.1643, 0, 0.6449], ["O", "4i", 0.0965, 0, 0.3481], ["O", "8j", 0.2144, 0.3672, 0.2351]], "relaxed_in": "r²SCAN+U (U = 2.5 eV on Fe)", "starting_structure": "a calculated one from the Materials Project"}, "ground_state": {"method": "r²SCAN+U", "program": "dft", "energy_above_hull_meV_per_atom": 0, "magnetic_order": "antiferromagnetic"}, "notes_on_the_results": {"notes": ["The Born charges, as means over directions and each element's atoms, are 1.22 for Rb, 2.16 for Fe and −1.94 for O. A line's dipole needn't follow from the mean Born charges, since their principal values run from 1.28 to 2.91 for Fe and from −2.87 to −1.15 for O."]}, "run_times": {"this_property": ["r²SCAN+U finite-difference Γ-point phonons with their ground state (14 atoms, 60 k-points, spin-polarised): 96 s on one H100 GPU.", "r²SCAN+U single point with Berry-phase polarisation, 25 runs (14 atoms, 5×5×5 k-mesh, spin-polarised): 16 to 37 s each on 16 vCPUs (AMD EPYC), summing to 10 min.", "HSE06 single point (14 atoms, 16 k-points, spin-polarised): 32 s on 16 vCPUs (AMD EPYC).", "HSE06 DFPT permittivity and Born charges with their ground state (14 atoms, 16 k-points, further k-points of its own for the field's response, spin-polarised): 2.6 min on 32 vCPUs (AMD EPYC).", "Together these used 4.3 vCPU-hours and 96 s of an H100."]}}